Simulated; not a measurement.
{"subject": "A step of wet etching: the Ge–H bond of GeH(GeH₃)₂–H, attacked in water by HF, with 2 further water molecules", "context": "The cluster is a free molecule that stands for one site of germanium, with no lattice to hold it. The etchant is met in dilute HF. Clusters and etchants are crossed systematically, so this needn't be a workable etch, and one step's rate isn't a film's etch rate.", "cluster_smiles": "[GeH3][GeH:1]([GeH3])[H:2]", "etchant_smiles": "[FH:3]", "numbered_atoms": "1 is the centre, 2 leaves it, and 3 or an atom like it attacks. Protons on N, O, S and halogens are free to move, so the names are of the starting forms.", "total_charge": 0, "method": {"search": "A learned potential (OrbMol-v2), with a correction for the solvent that we fitted to DFT, searched at random for the complexes, intermediates and saddles, with protons passing directly or by way of the other molecules. It kept only paths on which the named etchant breaks the named bond, though a water may bind the centre too, and which leave the cluster's other bonds whole. So an attack by another of the molecules, on another bond or on a capping group may be faster. Most of that search ran on a quicker network that we taught to copy the potential, which then refined the lowest. All structures are closed shells, so no path by way of radicals, or of the solid's own electrons and holes, was searched.", "structures_and_vibrations": "B3LYP-D4 in PySCF, in a C-PCM continuum of water with SMD's radii (but at least 2 Å for metals), then converged the lowest candidates, followed each saddle downhill to both its ends by relaxations in short steps, and gave the vibrations, by differences of its forces. Its basis is def2-SVP on H to F, and def2-TZVP on heavier atoms without the main groups' f functions, with diffuse functions on N, chalcogens and halogens. Every structure, vibration and energy here is from DFT or beyond. ", "energies": "Final energies are single points by PySCF, in the def2-TZVPD basis with density fitting, in SMD's continuum of water at 25 °C, with SMD18's radii for Br and I and at least 2 Å for each metal. Elements past Kr have def2's scalar-relativistic core potentials, and there is no other relativity, no spin–orbit coupling and no counterpoise correction. The second continuum is C-PCM, with 1.2 times the van der Waals radii (1.32 Å for H, and at least 2.4 Å for metals) and no surface tensions. The values in a vacuum are on the same structures. There most ions with two or more negative charges don't bind their last electrons, which only the basis holds in. CCSD(T) is a composite estimate of its basis limit in a vacuum, with ωB97M-V's solvation energy added: Hartree–Fock in quadruple zeta, MP2's correlation extrapolated from triple and quadruple zeta (both by PySCF), and Psi4's DLPNO-CCSD(T) less its local MP2 in triple zeta, with its normal cut-offs, but for a tight one on pairs and looser ones on triples. The bases are jun-cc-pV(n+d)Z for H, B to F and Al to Cl, cc-pwCVnZ for the d block, and aug-cc-pwCVnZ less its highest diffuse shell for the heavier p block, with core potentials from Cu on. The d block's outer cores and the heavier p block's d shells are correlated, and other cores are frozen. On 14 small reactions of ours, the local approximation was 0.014 eV (0.6% of their mean size) from canonical CCSD(T) on average, and at most 0.04 eV (3%), and bound every complex a little too weakly.", "charges_and_bond_orders": "Charges, Wiberg's bond orders (both in intrinsic atomic orbitals) and frontier levels are ωB97M-V's in SMD. Atoms are numbered by their lines in that point's own structure, and angles are in degrees.", "free_energies": "A free energy adds to each method's energy the zero-point and thermal terms of a rigid rotor and harmonic oscillator, with Grimme's free-rotor entropy for soft modes, at 1 mol/L. Each state is the lowest arrangement that was found for it, with no symmetry number or entropy of conformers, so values are for one bond. Changes of conformer and of hydrogen bonds, the moves of protons away from an intermediate's centre or within the reactants' and products' complexes, and a metal's uptake of water are all taken to be fast.", "barriers_and_rates": "The barrier is the largest rise in free energy along the path, from the separate reactants, their complex, or any intermediate that is reached before that rise's top. B3LYP-D4, with estimated thermal terms, judges which minima off the path are so reached. But where such a minimum seemed deep enough to raise the barrier, and its way in lay within about 30 kJ/mol of that top, ωB97M-V at 25 °C settles it for all methods. Every method's barrier is along the path that is lowest by ωB97M-V, which needn't be its own lowest. Rates are Eyring's, with no tunnelling or recrossing. The continuum is that of pure water at 25 °C at every temperature, which is a rough stand-in for a hot or concentrated bath, and its own entropy is counted in the energy. Bringing molecules together costs a gas's entropy here, so a barrier from the separate reactants probably grows too fast with temperature, by roughly 15 kJ/mol in 100 K, and these rates give no reliable activation energy."}, "known_errors": "These calculations missed their check against measurements, in every method. On 31 measured rates of molecules in water, ωB97M-V's barriers are 13 kJ/mol (17%) off on average, which is over a hundredfold in rate. It orders 49 of 53 clearly different pairs of molecules' rates rightly, but its differences are about as far off as the measured ones are large. Against 19 etch rates of Si, Ge and their compounds, each taken as one site's barrier, it's 27 kJ/mol (30%) off, and orders only 16 of 21 clear pairs rightly, so it doesn't predict selectivities. Its 22 activation energies are 30 kJ/mol (51%) too low on average. No molecule tested an oxidation, fluoride's attack on Si, or any bond of Si or Ge but Si–O, and nothing tested HfO₂, ZrO₂, a low-k film or any III–V compound but AlN. For bonds of Ge, ωB97M-V rightly makes SiGe slower than Si in TMAH, but with a barrier 40 kJ/mol (46%) too high. That of Ge in H₂O₂ is 57 (83%) too high, which wrongly makes it slower than Si there, though it really etches far faster. In our own tests, three new searches in place of the one, with an earlier and less thorough way of following them up, moved 102 barriers by 4 kJ/mol (6%) on average, 13 of them by over 10, and by at most 26. Converging and vibrating the structures again in a triple-zeta basis on every atom moved 21 smaller cases' barriers by 1.2 kJ/mol (1.4%) on average, and by at most 4. The forces leave out the grid's response. Adding it, on a finer grid, moved 34 structures' free energies by 0.3 kJ/mol on average (0.4% of a typical barrier), and by at most 3.", "separate_reactants": {"about": "The zero of every level is the cluster alone at 1 mol/L, and the etchant together with its waters at 1 mol/L, each in the continuum.", "cluster": {"centre": "Ge2", "centre's_charge": 0.15, "centre's_neighbours": [{"atoms": "Ge2–H7", "group": "H, which leaves", "length_ang": 1.546, "bond_order": 0.97, "charge": -0.08}, {"atoms": "Ge2–Ge1", "group": "GeH₃", "length_ang": 2.437, "bond_order": 0.99, "charge": 0.28, "angle_from_the_leaving_atom": 110}, {"atoms": "Ge2–Ge3", "group": "GeH₃", "length_ang": 2.437, "bond_order": 0.99, "charge": 0.28, "angle_from_the_leaving_atom": 110}, {"atoms": "Ge2–H8", "group": "H", "length_ang": 1.546, "bond_order": 0.97, "charge": -0.08, "angle_from_the_leaving_atom": 107}], "highest_filled_eV": -9.348, "lowest_empty_eV": 1.337}, "etchant_with_its_waters": {"molecules": "HF + 2 H₂O", "highest_filled_eV": -11.916}}, "mechanism": "direct: no adduct of the new group was found to lie on the path", "lowest_path_found": [{"point": "the reactants' complex", "molecules": "Ge₃H₈ + HF + 2 H₂O", "free_energy_at_25_C_kJ_per_mol": {"ωB97M-V": 25.9, "PBE0-D3(BJ)": 23.7, "r²SCAN-D4": 25.7, "LC-ωPBE-D3(BJ)": 24.9, "ωB97M-V in C-PCM": 40.6}, "energy_without_thermal_terms_by_ωB97M-V_kJ_per_mol": -20.2, "centre": "Ge2", "centre's_charge": 0.14, "centre's_neighbours": [{"atoms": "Ge2–H4", "group": "H, which leaves", "length_ang": 1.546, "bond_order": 0.96, "charge": -0.08}, {"atoms": "Ge2–Ge1", "group": "GeH₃", "length_ang": 2.437, "bond_order": 0.99, "charge": 0.27, "angle_from_the_leaving_atom": 111}, {"atoms": "Ge2–Ge3", "group": "GeH₃", "length_ang": 2.436, "bond_order": 1.0, "charge": 0.28, "angle_from_the_leaving_atom": 109}, {"atoms": "Ge2–H11", "group": "H", "length_ang": 1.547, "bond_order": 0.97, "charge": -0.07, "angle_from_the_leaving_atom": 107}], "imaginary_modes_counted_as_real_per_cm": ["17i"]}, {"point": "saddle 1", "what": "Between the two ends of its descents, Ge2–F5 forms, Ge2–H4 breaks and H17 moves from O6 to H4.", "unstable_mode_per_cm": "818i", "that_mode_mostly_changes": ["H4–H17", "O6–H17"], "free_energy_at_25_C_kJ_per_mol": {"ωB97M-V": 153.7, "PBE0-D3(BJ)": 147.2, "r²SCAN-D4": 136.1, "LC-ωPBE-D3(BJ)": 156.5, "ωB97M-V in C-PCM": 174.6}, "energy_without_thermal_terms_by_ωB97M-V_kJ_per_mol": 109.2, "centre": "Ge2", "centre's_charge": 0.42, "centre's_neighbours": [{"atoms": "Ge2–H4", "group": "H, which leaves", "length_ang": 1.785, "bond_order": 0.49, "charge": -0.25}, {"atoms": "Ge2–Ge1", "group": "GeH₃", "length_ang": 2.437, "bond_order": 0.97, "charge": 0.26, "angle_from_the_leaving_atom": 93}, {"atoms": "Ge2–Ge3", "group": "GeH₃", "length_ang": 2.435, "bond_order": 0.97, "charge": 0.26, "angle_from_the_leaving_atom": 93}, {"atoms": "Ge2–F5", "group": "F", "length_ang": 2.041, "bond_order": 0.3, "charge": -0.74, "hydrogen_bonds_accepted": 0, "angle_from_the_leaving_atom": 177}, {"atoms": "Ge2–H11", "group": "H", "length_ang": 1.544, "bond_order": 0.93, "charge": -0.09, "angle_from_the_leaving_atom": 88}], "other_changing_bonds": [{"atoms": "H4–H17", "length_ang": 1.09, "bond_order": 0.3}, {"atoms": "O6–H17", "length_ang": 1.146, "bond_order": 0.5}]}, {"point": "the products' complex", "molecules": "Ge₃H₇F + H₂ + 2 H₂O", "free_energy_at_25_C_kJ_per_mol": {"ωB97M-V": 15.6, "PBE0-D3(BJ)": 27.9, "r²SCAN-D4": 18.0, "LC-ωPBE-D3(BJ)": 23.4, "ωB97M-V in C-PCM": 33.3}, "energy_without_thermal_terms_by_ωB97M-V_kJ_per_mol": -13.3, "centre": "Ge2", "centre's_charge": 0.6, "centre's_neighbours": [{"atoms": "Ge2–H4", "group": "H₂, which leaves", "length_ang": 3.074, "bond_order": 0, "charge": 0.01}, {"atoms": "Ge2–Ge1", "group": "GeH₃", "length_ang": 2.447, "bond_order": 0.96, "charge": 0.28}, {"atoms": "Ge2–Ge3", "group": "GeH₃", "length_ang": 2.447, "bond_order": 0.97, "charge": 0.28}, {"atoms": "Ge2–F5", "group": "F", "length_ang": 1.848, "bond_order": 0.55, "charge": -0.59, "hydrogen_bonds_accepted": 1}, {"atoms": "Ge2–H11", "group": "H", "length_ang": 1.544, "bond_order": 0.94, "charge": -0.07}]}], "barrier": {"at_25_C_kJ_per_mol": {"ωB97M-V": 153.7, "PBE0-D3(BJ)": 147.2, "r²SCAN-D4": 136.1, "LC-ωPBE-D3(BJ)": 156.5, "ωB97M-V in C-PCM": 174.6}, "range_over_the_methods_kJ_per_mol": 38.5, "that_range_as_percent_of_ωB97M-V's_barrier": 25, "by_ωB97M-V_it_runs": "from the separate reactants to saddle 1", "its_parts_by_ωB97M-V_kJ_per_mol": {"energy_in_a_vacuum": 153.2, "the_continuum": -44.0, "zero_point_energy": -4.3, "thermal_enthalpy": 0.6, "minus_T_times_entropy": 48.3}, "the_same_rise_by_the_structures'_B3LYP-D4_kJ_per_mol": 154.1}, "rates": [{"celsius": 25, "barrier_by_ωB97M-V_kJ_per_mol": 153.7, "log10_of_the_rate_per_second_with_1_mol_per_L_of_etchant": {"ωB97M-V": -14.1, "PBE0-D3(BJ)": -13.0, "r²SCAN-D4": -11.0, "LC-ωPBE-D3(BJ)": -14.6, "ωB97M-V in C-PCM": -17.8}, "log10_of_the_dilute_rate_constant_from_the_separate_reactants_by_ωB97M-V_L_per_mol_s": -14.1}, {"celsius": 80, "barrier_by_ωB97M-V_kJ_per_mol": 163.1, "log10_of_the_rate_per_second_with_1_mol_per_L_of_etchant": {"ωB97M-V": -11.3, "PBE0-D3(BJ)": -10.3, "r²SCAN-D4": -8.6, "LC-ωPBE-D3(BJ)": -11.7, "ωB97M-V in C-PCM": -14.3}}], "net_reaction": {"about": "That bond's reaction with the neutral reagent, between separate molecules in the continuum with no explicit water, each at 1 mol/L but for water, which is pure. Against eight measured equilibria, ωB97M-V's net reactions are 28 kJ/mol (109%) too favourable for the four in which HF replaces a borate's OH, and 6 (47%) off on average for the rest. Against the NBS tables (Wagman et al., J. Phys. Chem. Ref. Data 11, Suppl. 2, 1982), ωB97M-V in SMD hydrates a lone HF 14 kJ/mol (43%) too weakly, and a water 4 kJ/mol (16%) too strongly, which by itself makes the side with HF too high.", "smiles": "F + [GeH3][GeH2][GeH3] >> [F][GeH]([GeH3])[GeH3] + [H][H]", "free_energy_at_25_C_kJ_per_mol": {"ωB97M-V": -27.2, "PBE0-D3(BJ)": -18.7, "r²SCAN-D4": -31.8, "LC-ωPBE-D3(BJ)": -21.8, "CCSD(T)": -19.0, "ωB97M-V in C-PCM": -24.4}, "energy_without_thermal_terms_by_ωB97M-V_kJ_per_mol": -21.5}, "starts_in_the_search": 10523, "series": ["Ge–H, with H or GeH₃ on the centre, in which what changes is the number of GeH₃ groups on the centre", "MH–H with two M′H₃ groups, in which what changes is the elements M and M′", "GeH(GeH₃)₂–H with each etchant"], "structures_ang": {"the separate cluster": ["Ge 0.078 -1.775 1.013", "Ge -0.942 0.286 0.205", "Ge 0.616 1.564 -1.163", "H 1.325 -1.458 1.865", "H -0.905 -2.591 1.881", "H 0.518 -2.656 -0.175", "H -2.202 -0.053 -0.624", "H -1.400 1.145 1.406", "H -0.028 2.865 -1.689", "H 1.074 0.728 -2.376", "H 1.867 1.945 -0.344"], "the reactants' complex": ["Ge 1.807 0.797 0.235", "Ge 0.530 -0.003 -1.681", "Ge -1.311 1.491 -2.239", "H -0.023 -1.421 -1.411", "F 1.444 -1.964 3.320", "O -1.817 -0.080 1.442", "O -0.162 -2.221 1.489", "H 0.885 1.222 1.395", "H 2.773 -0.287 0.758", "H 2.644 2.027 -0.179", "H 1.479 -0.116 -2.897", "H -2.393 1.456 -1.137", "H -1.978 1.090 -3.572", "H -0.811 2.945 -2.366", "H 0.798 -2.055 2.562", "H -2.128 0.122 0.544", "H -1.248 0.674 1.668", "H 0.289 -2.237 0.629", "H -0.777 -1.440 1.441"], "saddle 1": ["Ge -1.374 -1.449 -1.086", "Ge -1.342 0.878 -0.364", "Ge 0.733 2.153 -0.354", "H -1.213 0.449 1.364", "F -1.576 1.429 -2.316", "O 0.474 -0.766 2.187", "O 2.179 -1.189 0.304", "H -2.542 -1.715 -2.060", "H -0.061 -1.773 -1.838", "H -1.490 -2.439 0.094", "H -2.672 1.586 -0.028", "H 0.471 3.626 -0.739", "H 1.709 1.567 -1.398", "H 1.441 2.135 1.019", "H 1.142 -0.937 1.427", "H 0.103 -1.630 2.443", "H -0.391 -0.148 1.758", "H 1.728 -1.397 -0.532", "H 2.683 -0.380 0.119"], "the products' complex": ["Ge 2.020 0.576 0.996", "Ge -0.416 0.792 1.050", "Ge -1.767 -1.081 0.243", "H -0.040 -1.080 3.459", "F -0.765 2.133 -0.174", "O 1.189 -0.905 -2.335", "O -0.484 1.275 -2.759", "H 2.568 1.427 -0.164", "H 2.398 -0.899 0.781", "H 2.622 1.069 2.326", "H -0.963 1.451 2.335", "H -2.671 -1.606 1.373", "H -2.636 -0.594 -0.932", "H -0.840 -2.211 -0.238", "H -1.359 0.987 -3.061", "H 0.311 -1.514 2.940", "H 0.897 -1.309 -1.504", "H 0.572 -0.150 -2.473", "H -0.638 1.641 -1.864"]}, "run_times": ["search by a learned potential (OrbMol-v2) plus a model of solvation, 4 runs (8 to 19 atoms): 69 to 1,049 s each on 16 vCPUs (AMD EPYC, Intel Xeon).", "convergence of saddles, with the descents to their ends, by B3LYP-D4 in C-PCM water, in PySCF, 3 runs (19 atoms): 268 to 684 s each on 8 vCPUs (AMD EPYC, Intel Xeon).", "relaxation of the lowest candidates by B3LYP-D4 in C-PCM water, in PySCF, 2 runs (19 atoms): 241 to 302 s each on 8 vCPUs (AMD EPYC, Intel Xeon).", "vibrations by B3LYP-D4 in C-PCM water, in PySCF, 3 runs (19 atoms): 252 to 356 s each on 16 vCPUs (AMD EPYC).", "def2-TZVPD single points in PySCF, in four functionals in SMD water, and in ωB97M-V also in C-PCM and a vacuum, 10 runs (2 to 19 atoms): 5 to 396 s each on 4 vCPUs (AMD EPYC, Intel Xeon).", "relaxation of the lowest candidates by B3LYP-D4 in C-PCM water, in PySCF, 5 runs (2 to 11 atoms): 12 to 118 s each on 4 vCPUs (AMD EPYC).", "vibrations by B3LYP-D4 in C-PCM water, in PySCF, 5 runs (2 to 11 atoms): 4 to 311 s each on 4 vCPUs (AMD EPYC).", "search by a learned potential (OrbMol-v2) plus a model of solvation, 2 runs (2 atoms): 11 to 13 s each on 4 vCPUs (AMD EPYC)."]}